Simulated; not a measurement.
{"formula": "Cs3AgPb4", "space_group": "Pmmn", "property": "Bader charges", "method": {"name": "r²SCAN, with Bader's analysis of the density", "program": "our DFT code", "known_error": "In our tests on over 100 crystals, our DFT code's and VASP's mean charges of an element differed by 0.01 e in the median, and by about 0.3 e at most, in perchlorates, where our DFT code's match a calculation with all the electrons."}, "notes": ["A Bader charge is not an oxidation state: in a salt it's usually smaller, and in an alloy it also counts how the atoms share the space.", "Our own script averages the atoms' charges, and gives any maximum of the density on a bond between two like atoms of a non-metal or metalloid to those atoms.", "The values leave out spin–orbit coupling.", "The remaining notes are on the crystal's structure and ground state.", "In an intermetallic compound, boride, carbide or silicide of a transition metal, the gap in r²SCAN can be too wide as well as too narrow."], "structure": {"origin_choice": 2, "cell": {"a": 7.511, "b": 14.072, "c": 6.986}, "sites": [["Cs", "2a", 0.25, 0.25, 0.0506], ["Cs", "4e", 0.25, 0.0047, 0.6716], ["Ag", "2b", 0.25, 0.75, 0.8133], ["Pb", "4e", 0.25, 0.6356, 0.1667], ["Pb", "4f", 0.5335, 0.25, 0.5395]], "relaxed_in": "r²SCAN", "starting_structure": "a calculated one from the Alexandria database"}, "values": {"mean_charges_e": {"Cs": 0.72, "Ag": -0.37, "Pb": -0.45}, "mean_basin_volumes_Å3": {"Cs": 45.0, "Ag": 30.8, "Pb": 48.6}}, "ground_state": {"method": "r²SCAN", "program": "our DFT code", "energy_above_hull_meV_per_atom": 0, "magnetic_order": "none"}, "notes_on_the_results": {"notes": ["The basins leave out 2% of the cell, where the density is under 0.001 electrons per bohr³."]}, "run_times": {"this_property": ["Our DFT code, r²SCAN single point with Bader charges (16 atoms, 60 k-points): 65 s on 4 vCPUs (Intel Xeon)."]}}